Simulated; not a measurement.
{"formula": "Sn2P2S6", "space_group": "R-3", "property": "orbital make-up of the electronic states", "method": {"name": "r²SCAN+rVV10, with Löwdin's projections of the states", "program": "our DFT code", "known_error": "In our tests on 61 crystals, our DFT code and VASP agreed within 0.05 eV on a centre and 1 point on a share nine times in ten, but another choice of orbitals often changes a share by 10 to 60% of itself, and typically moves a centre by 0.1 eV, or by 0.3 for an early metal's d and 0.7 for a metal's p."}, "notes": ["Our DFT code projects the states on free atoms' orbitals, made orthogonal by Löwdin's method, and our own script averages over energy, so counts and shares are approximate.", "A shell's centre is the mean energy of the middle 80% of its filled states, over all its element's atoms, and its marks are the means around their 10% and 90% points. Its count includes its share of the bonds, so a formally empty shell has one too.", "Energies are from the valence-band top, and states are counted down to −17 eV. A shell may have gaps between its marks, so its centre is a mean and needn't be a level. Weight in a distant band can pull a mark far out, and the centre too.", "The shares of the highest filled and the lowest empty state are means over any states that are degenerate with them. Those within 0.3 eV can differ, since a flatter band nearby can outweigh that state.", "The rest of the states lies in shells that aren't named, such as most elements' outer s, or in no orbital, as between the atoms.", "These states are calculated without spin–orbit coupling, which would split Sn 5p.", "The remaining notes are on the crystal's structure and ground state.", "The gap in r²SCAN+rVV10 is typically 20 to 30% too narrow, by our tests."], "caution": "The crystal's structure or ground state is in some doubt; see the notes after the results.", "values": {"filled_shells": {"Sn 5s": {"electrons_per_atom": 1.9, "centre_eV": -5.42, "lower_mark_eV": -8.4, "upper_mark_eV": -0.5}, "Sn 5p": {"electrons_per_atom": 1.5, "centre_eV": null, "lower_mark_eV": null, "upper_mark_eV": -1.9}, "P 3p": {"electrons_per_atom": 2.9, "centre_eV": null, "lower_mark_eV": null, "upper_mark_eV": -3.4}, "S 3p": {"electrons_per_atom": 4.5, "centre_eV": -3.11, "lower_mark_eV": -6.8, "upper_mark_eV": -1.0}}, "shares_within_0.3_eV_of_the_valence_band_top_percent": {"S 3p": 71, "Sn 5s": 20, "Sn 5p": 1, "P 3p": 1, "the rest": 6}, "shares_within_0.3_eV_of_the_conduction_band_bottom_percent": {"Sn 5p": 46, "S 3p": 18, "P 3p": 15, "the rest": 20}, "shares_of_the_highest_filled_state_percent": {"S 3p": 72, "Sn 5s": 20, "P 3p": 1, "the rest": 8}, "shares_of_the_lowest_empty_state_percent": {"Sn 5p": 47, "S 3p": 18, "P 3p": 15, "the rest": 20}}, "structure": {"cell": {"a": 6.586, "c": 19.21}, "sites": [["Sn", "6c", 0, 0, 0.1885], ["P", "6c", 0, 0, 0.4425], ["S", "18f", 0.0746, 0.3271, 0.5866]], "relaxed_in": "r²SCAN+rVV10", "starting_structure": "a calculated one from the Materials Project"}, "ground_state": {"method": "r²SCAN+rVV10", "program": "our DFT code", "energy_above_hull_meV_per_atom": 65, "magnetic_order": "none"}, "notes_on_the_results": {"notes": ["Part of Sn 5p lies far down, among the s bands, which pull its lower mark down to −12.3 eV, and can pull its centre too, which comes out at −4.36 eV, so neither is given as a value.", "Part of P 3p lies far down, among the s bands, which pull its lower mark down to −13.7 eV, and can pull its centre too, which comes out at −7.79 eV, so neither is given as a value.", "The remaining notes are on the crystal's structure and ground state.", "The crystal lies 65 meV per atom above another structure of this formula, a measured one (COD 7222638) in space group Pc."]}, "run_times": {"this_property": ["Our DFT code, r²SCAN+rVV10 single point with density of states (10 atoms, 5×5×5 k-mesh, 10×10×10 k-mesh for the density of states): 13 s on 16 vCPUs (AMD EPYC)."]}}